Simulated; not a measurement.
{"formula": "EuHBr", "space_group": "P4/nmm", "property": "lattice thermal conductivity", "of": {"temperature_K": 300}, "method": {"name": "the phonons' Boltzmann equation with three-phonon, four-phonon and isotope scattering but none by spins, and wave-like tunnelling between branches, on forces from r²SCAN", "program": "The DFT code, phono3py 4.13 and FourPhonon 1.3, with our own scripts for the force constants", "known_error": "In our test of r²SCAN near 300 K on 44 crystals that are bonded in three dimensions, it lay typically 13% above single crystals' measured values and 50% above polycrystals', and one in ten was off by a factor of 2. None of those was a metal or a magnet, or held hydrogen."}, "notes": ["The crystal is taken as perfectly ordered, and any mixing of its elements on one kind of site, as in a solid solution, would usually lower the conductivity, and greatly if their masses differ widely.", "The conductivity is a mean over directions, for the perfect lattice as it is at 0 K, whether or not that survives to this temperature.", "The force constants were fitted to the forces in 108 randomly displaced supercells, with Born charges found by perturbation theory with PBEsol+U, on the crystal as relaxed in that, with a U of 8.8 eV on Eu.", "The forces are those of the ferromagnetic state that was calculated, at 0 K. Heat that the spins carry is left out, and so is their scattering of phonons. That scattering would lower the lattice's part, above all where the spins are disordered. In our test at 300 K, MnF₂, MnO and MnTe, and NiO and Fe₂O₃ with a U, came out at 0.7 to 1.4 times their measured conductivities, but Cr₂O₃ at 3.4 times.", "The strongest bonds set the cubic forces' share, which says little of a loosely held atom.", "The carriers' medians are weighted by the heat that each mode carries, and that of the free path needn't be the product of the other two. These medians follow whichever modes still carry the heat, so more scattering can raise them.", "The carriers' speed along a direction is only its part that way, and the figures that name no direction are of the mean.", "Branches are counted from the lowest at each wavevector.", "The phonons' mesh has 2,025 wavevectors, and a listed mode's share of the heat is that of all its equivalent wavevectors together. The modes nearest Γ also stand for the longer waves that the mesh misses, so their shares, and those of the lowest frequencies, depend on the mesh. The four-phonon rates are sampled at random, so the lifetime and share of a mode that is scattered mostly that way can be far off.", "Tunnelling between branches is in the conductivity, and is left out of the shares of the heat and of the medians.", "Hydrogen's zero-point motion is large, and its effect on the force constants is left out. In our test, r²SCAN gave LiH 1.5 times its measured conductivity, and NaH 3 times a pressed pellet's.", "The heat capacity and the diffusivity too are the vibrations' alone.", "Wavevectors q are in the reciprocal axes of the conventional cell.", "The remaining notes are on the crystal's structure and ground state.", "r²SCAN can make the volume of a compound of divalent Eu 5% too small.", "r²SCAN puts europium's filled 4f states too high, so the real gap may be much wider than r²SCAN's.", "r²SCAN can choose the wrong magnetic order, or give one to a crystal that really has none."], "values": {"conductivity_W_per_m_K": 3.0, "conductivity_by_axis_W_per_m_K": {"a": 3.6, "b": 3.6, "c": 1.7}, "isotopically_pure_conductivity_W_per_m_K": 3.0, "conductivity_in_100_nm_grains_W_per_m_K": 2.4, "conductivity_by_axis_within_one_100_nm_grain_W_per_m_K": {"a": 2.9, "b": 2.9, "c": 1.4}, "frequency_below_which_heat_is_carried_in_100_nm_grains_cm-1": {"50%": 72, "90%": 109}, "percent_of_heat_by_the_lowest_three_branches_in_100_nm_grains": 50, "lattice_thermal_diffusivity_mm2_per_s": 2.0, "isochoric_heat_capacity_MJ_per_m3_K": 1.5, "heat_carriers": {"median_free_path_nm": 12, "median_speed_km_per_s": 1.6, "median_lifetime_ps": 7.5, "percent_of_heat_capacity_that_carries_half_the_heat": 5.3}, "heat_carriers_along_the_best_direction": {"median_speed_km_per_s": 1.3, "median_lifetime_ps": 7.5, "percent_of_heat_capacity_that_carries_half_the_heat": 3.1}, "heat_carriers_along_the_worst_direction": {"median_speed_km_per_s": 0.9, "median_lifetime_ps": 7.5, "percent_of_heat_capacity_that_carries_half_the_heat": 3.9}, "frequency_below_which_heat_is_carried_cm-1": {"50%": 66, "90%": 106}, "percent_of_heat_by_frequency_cm-1": {"0 to 20": 14, "20 to 40": 13, "40 to 60": 19, "60 to 80": 19, "80 to 100": 20, "100 to 120": 13, "over 120": 2}, "percent_of_heat_by_branch": {"1": 14, "2": 17, "3": 25, "4": 6, "5": 9, "6": 11, "7 to 18": 18}, "modes_that_carry_the_most_heat": [{"branch": 3, "at": "q = (1/15, 0, 0)", "equivalent_wavevectors": 4, "frequency_cm-1": 19, "speed_km_per_s": 3.5, "lifetime_ps": 82, "percent_of_heat": 4.2}, {"branch": 1, "at": "q = (1/15, 1/15, 0)", "equivalent_wavevectors": 4, "frequency_cm-1": 16, "speed_km_per_s": 2.0, "lifetime_ps": 140, "percent_of_heat": 2.1}, {"branch": 2, "at": "q = (1/15, 1/15, 1/9)", "equivalent_wavevectors": 8, "frequency_cm-1": 19, "speed_km_per_s": 2.1, "lifetime_ps": 47, "percent_of_heat": 1.3}, {"branch": 3, "at": "q = (1/15, 0, 1/9)", "equivalent_wavevectors": 8, "frequency_cm-1": 25, "speed_km_per_s": 3.4, "lifetime_ps": 16, "percent_of_heat": 1.3}, {"branch": 1, "at": "q = (1/15, 0, 0)", "equivalent_wavevectors": 4, "frequency_cm-1": 12, "speed_km_per_s": 2.2, "lifetime_ps": 52, "percent_of_heat": 1.0}, {"branch": 1, "at": "q = (1/15, 0, 1/9)", "equivalent_wavevectors": 8, "frequency_cm-1": 11, "speed_km_per_s": 1.6, "lifetime_ps": 54, "percent_of_heat": 1.0}, {"branch": 3, "at": "q = (2/15, 1/15, 1/9)", "equivalent_wavevectors": 16, "frequency_cm-1": 46, "speed_km_per_s": 3.2, "lifetime_ps": 7.5, "percent_of_heat": 0.9}, {"branch": 3, "at": "q = (2/15, 0, 0)", "equivalent_wavevectors": 4, "frequency_cm-1": 37, "speed_km_per_s": 3.3, "lifetime_ps": 25, "percent_of_heat": 0.8}], "heat_capacity_weighted_anharmonic_linewidth_percent_of_frequency": 3.0, "cubic_forces_at_classical_thermal_displacements_percent_of_harmonic": 20, "four_phonon_percent_of_heat_carrying_phonons_scattering": 18, "tunnelling_percent_of_conductivity": 3}, "structure": {"origin_choice": 2, "cell": {"a": 4.138, "c": 7.271}, "sites": [["Eu", "2c", 0.25, 0.25, 0.1841], ["H", "2a", 0.75, 0.25, 0], ["Br", "2c", 0.25, 0.25, 0.6541]], "relaxed_in": "r²SCAN", "starting_structure": "a calculated one from the Open Quantum Materials Database"}, "ground_state": {"method": "r²SCAN", "program": "dft", "energy_above_hull_meV_per_atom": 0, "magnetic_order": "ferromagnetic"}, "notes_on_the_results": {"notes": ["The conductivity would be 28% higher without four-phonon scattering, and 5% lower in the relaxation-time approximation.", "Our own correction for the longest sound waves, which phono3py's mesh samples poorly, gives 6% of the conductivity.", "The grains' walls are taken to scatter every phonon. The conductivity in grains includes 0.09 W/(m K) of tunnelling, which was calculated again with the walls' scattering added to the modes' widths. The values by axis within one grain include tunnelling.", "Tunnelling isn't calculated again for the mean values without four-phonon scattering and with one isotope of each element, but is held at 0.09 W/(m K).", "By the fitted force constants, the lowest optical mode at Γ is 75 cm⁻¹, moving the atoms mostly perpendicular to c, with 76% of its kinetic energy on Eu and 24% on Br; and the lowest mode of the waves that double the cell, at Z, is 39 cm⁻¹, moving the atoms mostly perpendicular to c, with 82% of its kinetic energy on Eu and 17% on Br. Under 40 cm⁻¹ the fit can be off by tens of cm⁻¹, and can hide a weak instability. A mode can be low because its atoms are heavy, so these shares needn't show which atom is held most loosely.", "A separate calculation of its harmonic spectrum, by frozen waves, found no imaginary mode at its own wavevectors."]}, "run_times": {"this_property": ["Drawing of randomly displaced supercells: 1 s on 4 vCPUs (AMD EPYC).", "r²SCAN single point, 82 runs (spin-polarised): from 11 s (18 atoms, 24 k-points) to 35 s (30 atoms, 3×3×3 k-mesh) on 16 vCPUs (AMD EPYC), summing to 23 min.", "r²SCAN single point, 30 runs (spin-polarised): from 20 s (18 atoms, 12 k-points) to 43 s (24 atoms, 2×2×2 k-mesh) on 4 vCPUs (AMD EPYC), summing to 15 min.", "PBEsol+U single point, 2 runs (6 atoms, spin-polarised): 5 s (64 k-points) and 11 s (300 k-points) on 4 vCPUs (AMD EPYC).", "PBEsol+U relaxation (6 atoms, 64 k-points, spin-polarised, 6 steps): 12 s on 4 vCPUs (AMD EPYC).", "PBEsol+U single point with band energies, 3 runs (6 atoms, 300 k-points, spin-polarised): from 10 s (bands at 10 k-points) to 16 s (bands at 69 k-points) on 4 vCPUs (AMD EPYC), summing to 40 s.", "PBEsol+U DFPT permittivity and Born charges with their ground state (6 atoms, 128 k-points, 128-point k-mesh for the field's response in a reduced basis, 1,008-point k-mesh for the sum of the electric susceptibility, spin-polarised): 2.8 min on 4 vCPUs (AMD EPYC).", "phono3py and FourPhonon, phonon Boltzmann transport with three-phonon scattering and randomly sampled four-phonon processes, after a fit of force constants to given forces (6 atoms, 2,025 three-phonon q-points): 2.7 min on 16 vCPUs (Intel Xeon).", "Together these used 8.1 vCPU-hours."]}}